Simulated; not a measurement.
{"formula": "TlSbF6", "space_group": "R-3m", "property": "electronic permittivity and Born charges", "method": {"name": "HSE06 perturbation theory, with the ions held, on the structure from r²SCAN", "program": "dft", "known_error": "In our tests of HSE06 on 19 crystals without moments, the electronic permittivity was typically 2% from the measured one, and at worst 35% too low."}, "notes": ["The indices and the reflectance, at normal incidence, hold well below the gap and above the vibrations, and the polarisability is by Clausius and Mossotti's relation. A single permittivity is a mean over directions, and the single index and the reflectance follow from the mean electronic permittivity. The principal indices are listed lowest first, and the birefringence is their spread.", "Tensors have x along a and y in the plane of a and b, and a Born tensor is that of the atom at its site's listed position, with a row for each direction of the field.", "The values leave out spin–orbit coupling.", "The remaining notes are on the crystal's structure and ground state.", "A real form can lie above another if it is made at high pressure or temperature. DFT can also misrank two forms, as r²SCAN puts rutile above anatase, and hcp Co above bcc.", "Without spin–orbit coupling, the gap in r²SCAN of a halide of Tl or Pb is typically about 10% too narrow."], "caution": "Some of these results are doubtful; see the notes after them.", "structure": {"cell": {"a": 7.754, "c": 7.717}, "sites": [["Tl", "3a", 0, 0, 0], ["Sb", "3b", 0, 0, 0.5], ["F", "18h", 0.114, 0.886, 0.6451]], "relaxed_in": "r²SCAN", "starting_structure": "a calculated one from the Materials Project"}, "values": {"electronic_permittivity": 2.3, "refractive_index": 1.52, "principal_refractive_indices": [1.511, 1.511, 1.531], "birefringence": 0.02, "reflectance_below_the_gap": 0.042, "electronic_polarisability_Å3_per_formula_unit": 9.68, "electronic_permittivity_tensor": [[2.28, 0, 0], [0, 2.28, 0], [0, 0, 2.34]], "born_charges_e": [{"site": "Tl", "mean": 1.63, "tensor": [[1.69, 0, 0], [0, 1.69, 0], [0, 0, 1.51]]}, {"site": "Sb", "mean": 4.27, "tensor": [[4.08, 0, 0], [0, 4.08, 0], [0, 0, 4.65]]}, {"site": "F", "mean": -0.98, "tensor": [[-1.13, 0.29, -0.21], [0.29, -0.79, 0.12], [-0.22, 0.13, -1.03]]}]}, "ground_state": {"method": "r²SCAN", "program": "dft", "energy_above_hull_meV_per_atom": 6, "magnetic_order": "none"}, "notes_on_the_results": {"notes": ["The structure's stability wasn't tested in HSE06. In r²SCAN a vibration at Γ is imaginary, at 45i cm⁻¹.", "The remaining notes are on the crystal's structure and ground state.", "The crystal lies 6 meV per atom above another structure of this formula, one built by analogy with a form of TlAsF₆, in space group R-3."]}, "run_times": {"this_property": ["HSE06 single point (8 atoms, 3×3×3 k-mesh): 7 s on 16 vCPUs (AMD EPYC).", "HSE06 DFPT permittivity and Born charges with their ground state (8 atoms, 3×3×3 k-mesh, further k-points of its own for the field's response): 22 s on 16 vCPUs (AMD EPYC).", "Together these used 7.7 vCPU-minutes."]}}